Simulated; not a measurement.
{"formula": "SrAgGa4", "space_group": "Cmcm", "property": "orbital make-up of the electronic states", "method": {"name": "r²SCAN, with Löwdin's projections of the states", "program": "our DFT code", "known_error": "In our tests on 61 crystals, our DFT code and VASP agreed within 0.05 eV on a centre and 1 point on a share nine times in ten, but another choice of orbitals often changes a share by 10 to 60% of itself, and typically moves a centre by 0.1 eV, or by 0.3 for an early metal's d and 0.7 for a metal's p."}, "notes": ["Our DFT code projects the states on free atoms' orbitals, made orthogonal by Löwdin's method, and our own script averages over energy, so counts and shares are approximate.", "A shell's centre is the mean energy of the middle 80% of its filled states, over all its element's atoms, and its marks are the means around their 10% and 90% points. Its count includes its share of the bonds, so a formally empty shell has one too.", "Energies are from the Fermi level, and states are counted down to −12 eV, or −17 for Ga 4s and Ga 4p. A shell may have gaps between its marks, so its centre is a mean and needn't be a level. Weight in a distant band can pull a mark far out, and the centre too.", "Densities of states are of both spins, and are converged to about 5%, except beside narrow peaks and in dips. Those at the Fermi level are averaged over about 0.1 eV, so beside a steep edge they take in its tail.", "The rest of the states lies in shells that aren't named, such as most elements' outer s, or in no orbital, as between the atoms. Most metals' empty p shells aren't projected on, so their neighbours' counts and shares take in part of that weight.", "The empty d shell of Sr is projected on for the shares, and not for the counts.", "The d shell of Sr is wide enough to take in part of the neighbours' states, so its weight at the Fermi level can be too high."], "structure": {"cell": {"a": 4.442, "b": 16.097, "c": 6.908}, "sites": [["Sr", "4c", 0, 0.3766, 0.25], ["Ag", "4c", 0, 0.7258, 0.25], ["Ga", "4a", 0, 0, 0], ["Ga", "4c", 0, 0.5645, 0.25], ["Ga", "8f", 0, 0.1702, 0.0593]], "relaxed_in": "r²SCAN", "starting_structure": "a calculated one from the Alexandria database"}, "values": {"filled_shells": {"Ag 4d": {"electrons_per_atom": 9.7, "centre_eV": -5.68, "lower_mark_eV": -6.6, "upper_mark_eV": -4.5}, "Ga 4s": {"electrons_per_atom": 1.3, "centre_eV": -5.88, "lower_mark_eV": -9.2, "upper_mark_eV": -1.7}, "Ga 4p": {"electrons_per_atom": 2.2, "centre_eV": -3.09, "lower_mark_eV": -7.6, "upper_mark_eV": -0.6}}, "states_at_the_fermi_level_per_eV_per_atom": 0.25, "mean_states_per_eV_per_atom_in_ranges_from_the_fermi_level": {"−1.5 to 0 eV": 0.4, "−0.3 to 0 eV": 0.28, "0 to 0.3 eV": 0.27, "0 to 1.5 eV": 0.34}, "shares_at_the_fermi_level_percent": {"Ga 4p": 59, "Ga 4s": 17, "Sr 4d": 15, "Ag 4d": 3, "the rest": 5}, "states_at_the_fermi_level_per_eV_per_atom_of_its_element": {"Sr 4d": 0.23, "Ag 4d": 0.052, "Ga 4s": 0.065, "Ga 4p": 0.22}}, "ground_state": {"method": "r²SCAN", "program": "our DFT code", "energy_above_hull_meV_per_atom": 147, "magnetic_order": "none"}, "notes_on_the_results": {"notes": ["Within 1.5 eV of the Fermi level the density of states, per eV and atom and averaged over about 0.1 eV, is highest (0.51) at −1.10 eV. Within 1.5 eV of the Fermi level it is lowest (0.25) at the Fermi level."]}, "run_times": {"this_property": ["Our DFT code, r²SCAN single point with density of states, 2 runs (12 atoms, 320 k-points, 2,250-point k-mesh for the density of states): 52 to 80 s each on 16 vCPUs (Intel Xeon).", "Of these, the runs added for the analysis of the shells (methods run: r²SCAN) used 21 vCPU-minutes.", "Of these, the runs added for the analysis of the Fermi level (methods run: r²SCAN) used 14 vCPU-minutes.", "A calculation may also rest on runs that weren't added for it."]}}